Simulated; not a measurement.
{"formula": "Y2PdSi2", "space_group": "P4/mbm", "property": "band gap", "method": {"name": "HSE06, without phonons or spin–orbit coupling", "program": "dft", "known_error": "In our tests HSE06 closed several narrow gaps, of up to 0.3 eV, and an optical one of 0.75 eV. A zero can also be false where the real crystal has a lower symmetry."}, "structure": {"cell": {"a": 6.641, "c": 4.451}, "sites": [["Y", "4g", 0.173, 0.673, 0], ["Pd", "2b", 0, 0, 0.5], ["Si", "4h", 0.3673, 0.8673, 0.5]], "relaxed_in": "r²SCAN", "starting_structure": "a calculated one from the Alexandria database"}, "values": {"band_gap_eV": 0.0}, "ground_state": {"method": "r²SCAN", "program": "dft", "energy_above_hull_meV_per_atom": 79, "band_gap_eV": 0.0, "magnetic_order": "none"}, "notes_on_the_results": {"notes": ["The remaining notes are on the crystal's structure and ground state.", "Another structure of this formula, one from Alexandria in space group C2/m, lies 74 meV per atom below the crystal."]}, "run_times": {"this_property": ["HSE06 single point with band energies (10 atoms, 108 k-points, bands at 12 k-points): 46 s on 16 vCPUs (Intel Xeon)."]}}